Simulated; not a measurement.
{"formula": "Rb2DyAcSe4", "space_group": "P2/m", "property": "band gap", "method": {"name": "HSE06, without phonons or spin–orbit coupling", "program": "our DFT code", "known_error": "In our tests on six semiconductors with 4f electrons in the core, HSE06's gap was narrower than the measured one, mostly an edge of absorption, by 0.35 eV on average and by up to 0.6."}, "notes": ["Real 4f levels can lie within the gap, and absorb light below it.", "The gap with spin–orbit coupling isn't calculated, since our PAW files with 4f electrons in the core are only scalar-relativistic.", "Spin–orbit coupling, which is left out, may narrow this gap.", "Coordinates of k are in the reciprocal axes of the conventional cell.", "The remaining notes are on the crystal's structure and ground state.", "Dy is calculated as trivalent, with its 4f electrons held in the core, so their moment and levels are left out. Its PAW file is pslibrary's, regenerated with an added f projector that was set by agreement with VASP."], "values": {"band_gap_eV": 2.92, "gap_type": "indirect, but nearly direct", "valence_top_at": "Γ", "conduction_bottom_at": "zone-boundary point k = (0.5, 0.5, −0.5)", "least_direct_gap_eV": 2.94, "least_direct_gap_at": "Γ", "band_gap_with_spin_orbit_eV": null}, "structure": {"cell": {"a": 7.612, "b": 4.382, "c": 8.302, "beta": 107.65}, "sites": [["Rb", "1a", 0, 0, 0], ["Rb", "1e", 0.5, 0.5, 0], ["Dy", "1f", 0, 0.5, 0.5], ["Ac", "1g", 0.5, 0, 0.5], ["Se", "2m", 0.2164, 0, 0.6994], ["Se", "2n", 0.2452, 0.5, 0.2927]], "relaxed_in": "r²SCAN+rVV10", "starting_structure": "a calculated one from the Alexandria database"}, "ground_state": {"method": "r²SCAN+rVV10", "program": "our DFT code", "energy_above_hull_meV_per_atom": 24, "band_gap_eV": 2.45, "magnetic_order_without_4f_moments": "none"}, "run_times": {"this_property": ["Our DFT code, HSE06 single point with band energies (8 atoms, 48 k-points, bands at 5 k-points): 2.5 min on 16 vCPUs (AMD EPYC)."]}}